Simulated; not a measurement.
{"material": "amorphous Si₈₅Ba₁₅ oxynitride with 52% N", "nominal_atomic_percent": {"Ba": 6.08, "N": 30.93, "O": 28.55, "Si": 34.44}, "how_its_cells_were_made": "The learned potential PET-MAD-S 1.6 cooled 6 melts of about 99 atoms (starting temperature 3700 to 4000 K) at 81 to 88 K/ps, with its pressure corrected to DFT's, to 45% of their starting temperature, and then to 300 K in a few ps. VASP, in r²SCAN+rVV10 without spin, then relaxed each glass's atoms and volume at 0 K. Springs kept the hot anions from pairing. So fast a quench leaves more disorder than a real glass has, and the composition may really crystallise or unmix.", "cell": "Number 4 of 6. One cell's values scatter about the glass's.", "atoms_in_the_cell": {"Ba": 6, "N": 30, "O": 27, "Si": 33}, "structure": {"method": "A learned potential's quench, last relaxed in r²SCAN+rVV10 by our DFT code.", "cubic_cell_side_angstrom": 11.145, "positions_angstrom": {"Ba": [[3.11, 4.18, 5.51], [7.6, 4.68, 10.26], [6.96, 5.77, 3.19], [2.81, 9.06, 8.33], [10.49, 1.56, 8.06], [4.21, 2.26, 1.47]], "N": [[10.56, 6.37, 4.41], [2.21, 8.88, 1.51], [3.07, 3.16, 7.97], [10.0, 9.43, 5.11], [3.78, 6.59, 1.07], [0.67, 3.88, 4.8], [0.9, 11.05, 9.54], [7.28, 10.98, 8.31], [7.63, 2.31, 4.05], [9.87, 9.83, 7.95], [10.22, 6.37, 9.3], [4.72, 9.18, 11.04], [6.26, 0.16, 5.81], [0.05, 10.8, 1.13], [1.24, 6.24, 10.96], [10.98, 8.78, 10.9], [0.37, 4.94, 2.24], [8.31, 8.56, 9.89], [7.2, 9.08, 1.44], [8.84, 1.47, 1.4], [7.48, 8.81, 6.7], [9.27, 11.08, 10.27], [0.09, 2.52, 2.05], [9.46, 1.09, 5.71], [4.66, 10.37, 2.07], [8.04, 10.78, 3.68], [6.34, 6.84, 0.02], [9.37, 7.31, 6.54], [11.0, 8.06, 2.63], [7.79, 2.13, 9.78]], "O": [[3.77, 1.34, 6.23], [6.58, 3.18, 1.67], [5.52, 1.94, 8.18], [4.92, 9.66, 7.38], [8.45, 7.97, 3.53], [10.28, 4.31, 11.03], [6.59, 0.28, 0.26], [8.91, 4.04, 2.16], [0.91, 4.22, 9.16], [4.01, 7.99, 3.34], [8.97, 7.0, 0.51], [10.57, 5.04, 6.98], [2.63, 3.29, 3.12], [6.14, 9.05, 3.92], [2.97, 0.11, 0.23], [2.01, 6.59, 3.25], [2.15, 2.28, 10.42], [3.85, 10.27, 4.7], [7.79, 2.51, 7.06], [3.31, 4.49, 10.43], [5.27, 1.16, 3.88], [7.93, 5.92, 7.86], [6.66, 6.34, 5.54], [3.77, 6.97, 9.8], [10.66, 0.35, 3.46], [9.1, 4.02, 5.24], [3.35, 0.57, 8.8]], "Si": [[9.61, 6.14, 7.71], [7.53, 9.27, 3.13], [9.59, 11.04, 4.56], [1.04, 3.56, 3.17], [7.12, 1.58, 8.33], [8.12, 1.0, 11.01], [4.68, 0.41, 5.27], [2.24, 0.71, 10.02], [2.39, 3.57, 9.42], [2.84, 6.01, 10.87], [8.59, 10.07, 9.02], [7.95, 2.67, 2.34], [10.49, 0.98, 1.98], [10.85, 10.49, 10.6], [6.42, 10.1, 7.07], [6.9, 0.77, 4.33], [10.02, 8.01, 4.1], [2.94, 7.46, 2.26], [7.59, 7.07, 6.59], [7.6, 7.91, 0.19], [0.45, 9.1, 1.38], [4.81, 7.44, 11.04], [0.4, 6.43, 3.0], [9.79, 7.72, 10.34], [0.17, 5.31, 10.14], [3.96, 1.77, 7.84], [5.93, 10.08, 0.86], [8.55, 2.49, 5.54], [4.64, 9.46, 3.53], [10.54, 4.83, 5.32], [9.28, 9.01, 6.65], [3.46, 9.88, 0.91], [10.42, 3.94, 1.48]]}}, "density": {"method": "The volume that VASP's r²SCAN+rVV10 gave after the learned potential's quench.", "known_error": "It was 4% from the measured density (root mean square) in 45 oxide glasses and dense films.", "g_per_cm3": 3.12}, "thermal_conductivity": {"method": "Calculated by the harmonic theory of Allen and Feldman, in r²SCAN+rVV10 without spin, by our plane-wave PAW DFT code. That relaxed the cell's atoms again at its volume, to 0.003 eV/Å, and found its force constants by perturbation theory, at 500 eV and Γ. They were interpolated to 4×4×4 wavevectors, with the long-ranged forces of the Born charges. A mode's diffusivity sums its couplings to the others by the heat flux, and we gave that sum's delta function a Gaussian's standard deviation of 1.6 meV, which is four spacings of the lower half of the modes. The modes have Bose–Einstein statistics, and the structure is frozen at every temperature. Anharmonicity, the long free paths of sound waves, any electrons' heat and a film's interfaces are left out.", "known_error": "It usually reads low, and it failed its check on films. For about 55 bulk oxide glasses at room temperature, it gave a median 0.8 of the measured value, and 0.65 to 1.1 for eight in ten. About a quarter of those were measured as diffusivities, which we multiplied by our own heat capacities. For 19 oxide and nitride films the median was 0.8 too, but that range was 0.5 to 1.6, and it predicted the changes between one laboratory's films no better than assuming none. In–Zn and In–Ga–Zn oxides read 0.45 to 0.75, and no oxide of Hf or Zr could be checked. Other temperatures are nearly unchecked, and the cold values can be much lower still, as Si₃N₄'s was at 100 K.", "at_300_k_w_per_m_k": 0.803, "along_x_y_and_z_at_300_k_w_per_m_k": [0.796, 0.827, 0.787], "by_temperature_w_per_m_k": {"100 K": 0.34, "150 K": 0.51, "200 K": 0.636, "250 K": 0.731, "300 K": 0.803, "400 K": 0.902, "500 K": 0.963, "600 K": 1.0}}, "dielectric_response": {"method": "Perturbation theory in r²SCAN+rVV10 by our DFT code, on a shifted 2×2×2 mesh, with the ions' part from the harmonic modes at Γ. One soft mode can dominate that part in a cell.", "known_error": "These weren't themselves checked against measurements. In 356 oxide cells both constants were a median 2% above those of a method in VASP, whose static constant erred by about 25% against measured oxides. That one was 1.6 to 1.8 times too high for five of nine films with much La or Zr, and only 0.4 to 0.6 of the four highest measured constants, those of Nb₂O₅, SrTa₂O₆, LaLuO₃ and a bismuth borate.", "electronic_dielectric_constant": 3.04, "static_dielectric_constant": 7.94, "mean_born_charges_e": {"Ba": 2.69, "N": -2.21, "O": -1.88, "Si": 3.05}}, "run_times": ["r²SCAN+rVV10 relaxation, perturbation theory with a field and Allen–Feldman sums in our DFT code (96 atoms): 444 s on 16 vCPUs (AMD EPYC)."]}